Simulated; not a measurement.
{"formula": "Hf2CoB2", "space_group": "Cmmm", "property": "relaxed structure and formation energy", "method": {"name": "r²SCAN", "program": "dft", "known_error": "On magnetic metals in our tests, it missed measured formation enthalpies by 0.08 eV per atom and volumes by 2% on average. Its competing phases and elements may have used any of our builds. Put on one zero, their energies agreed within 0.13 meV per atom in nine of ten, but about one magnetic run in fifty ended in another state."}, "notes": ["A learned potential took the relaxation's first steps, and DFT finished it. No distortion of lower symmetry was looked for, except any that an order of spins or orbitals brings, so the crystal may be unstable against one.", "The values with spin–orbit coupling rest on a further run, with no atom moved and the spins started along c. All the others leave it out.", "The hull is built from a list of measured and predicted phases of these elements, in the same method. Most of those were relaxed by a learned potential and then loosely by DFT, which in a few left the potential's cell as it was.", "In our tests the cohesive energies of 22 transition metals missed by 0.4 eV per atom on average, and a compound carries its elements' errors in proportion.", "The states at the Fermi level are averaged over about 0.1 eV.", "The formation energy is relative to hcp Hf, ferromagnetic fcc Co (lower in r²SCAN than its usual form) and α-rhombohedral B.", "Our list of phases has no other structure of this formula, so none was compared.", "r²SCAN puts the magnetic metals Cr, Fe and Co too low in energy beside many of their compounds, so one that has been made can seem unstable, most of all where that element is among its competing phases. In our tests, the formation energies of CoSb, Co₂P, Zr₂Co, HfCo₂, FeGe, FeSi and Cr₃Si lay about 0.1 to 0.2 eV per atom above measured ones, but those of Pt's alloys with Cr or Fe (CrPt₃, FePt, FePt₃ and Fe₃Pt) lay about as far below.", "r²SCAN can give a metal moments that are too large, or that the real one lacks, and can choose the wrong order."], "caution": "Some of these results are doubtful; see the notes after them.", "structure": {"cell": {"a": 3.143, "b": 11.67, "c": 3.389}, "sites": [["Hf", "4i", 0, 0.1335, 0], ["Co", "2c", 0.5, 0, 0.5], ["B", "4j", 0, 0.2885, 0.5]], "relaxed_in": "r²SCAN", "before_relaxation": {"source": "a calculated one from the Open Quantum Materials Database", "space_group": "Cmmm", "cell": {"a": 3.153, "b": 11.409, "c": 3.413}, "sites": [["Hf", "4i", 0, 0.1326, 0], ["Co", "2c", 0.5, 0, 0.5], ["B", "4j", 0, 0.2914, 0.5]]}}, "values": {"formation_energy_eV_per_atom": -0.75, "energy_above_hull_meV_per_atom": 57, "cohesive_energy_eV_per_atom": 6.72, "band_gap_eV": 0.0, "states_at_fermi_level_per_eV_per_atom": 0.36, "unenhanced_sommerfeld_coefficient_mJ_per_K2_per_mol_of_atoms": 0.85, "density_g_per_cm3": 11.69, "volume_Å3_per_atom": 12.43, "magnetic_order": "ferromagnetic", "kind_of_order_is_decided_in_this_method": false, "net_moment_μB_per_formula_unit": 1.22, "formation_energy_with_spin_orbit_eV_per_atom": -0.752, "band_gap_with_spin_orbit_eV": 0.0, "states_at_fermi_level_with_spin_orbit_per_eV_per_atom": 0.36, "dimensions_of_bonding": 3, "is_polar": false, "nearest_neighbours_Å": {"B–B": 1.81, "Co–B": 2.47, "Hf–B": 2.48}, "neighbours": {"Hf": "6 B at 2.48 Å, 4 Co at 2.79 Å and 7 Hf (1 at 3.12, 4 at 3.14 and 2 at 3.39 Å)", "Co": "2 B at 2.47 Å (180° apart), 8 Hf at 2.79 Å and 2 Co at 3.14 Å", "B": "2 B at 1.81 Å (121° apart), 1 Co at 2.47 Å and 6 Hf at 2.48 Å"}, "lowest_mixture_of_other_formulas": [{"formula": "HfB2", "space_group": "P6/mmm", "share_of_atoms": 0.6, "formation_energy_eV_per_atom": -1.07, "structure_is_from": "the Materials Project"}, {"formula": "HfCo", "space_group": "Pm-3m", "share_of_atoms": 0.4, "formation_energy_eV_per_atom": -0.412, "structure_is_from": "the Materials Project"}], "energy_above_that_mixture_meV_per_atom": 57}, "notes_on_the_results": {"notes": ["The magnetic order is undecided, since the lowest states are too close to rank with confidence."]}, "run_times": {"relaxation_and_ground_state": ["The learned potential PET-OMat, first guess at the structure, which DFT may not use (5 atoms): 12 s on 4 vCPUs (AMD EPYC).", "r²SCAN single point, 11 runs: from 9 s (5 atoms, 720 k-points, light settings) to 47 s (5 atoms, 1,728 k-points, spin-polarised) on 4 vCPUs (Intel Xeon), summing to 4.2 min.", "r²SCAN single point, 6 runs (spin-polarised): from 9 s (10 atoms, 660 k-points) to 49 s (20 atoms, 216 k-points, light settings) on 16 vCPUs, summing to 2.8 min.", "r²SCAN relaxation, 5 runs (spin-polarised): from 14 s (10 atoms, 660 k-points, 4 steps) to 69 s (20 atoms, 225 k-points, 6 steps) on 16 vCPUs, summing to 2.8 min.", "r²SCAN single point with band energies (5 atoms, 1,728 k-points, bands at 550 k-points, spin-polarised): 23 s on 16 vCPUs (Intel Xeon).", "r²SCAN single point with density of states (5 atoms, 324 k-points, 2,592-point k-mesh for the density of states, spin-polarised): 16 s on 16 vCPUs (Intel Xeon).", "r²SCAN+SOC single point with density of states (5 atoms, 324 k-points, 2,592-point k-mesh for the density of states): 17 s on 16 vCPUs (AMD EPYC).", "Together these used 2.0 vCPU-hours."]}}